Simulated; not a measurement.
{"formula": "FeSc2NpO8", "space_group": "Cmmm", "property": "magnetic ground state among collinear orders", "method": {"name": "r²SCAN+U (U = 2.5 eV on Fe and 1 eV on Np)", "program": "dft", "known_error": "On oxides and halides with a U in our tests, it told rightly whether a magnet has a net moment or is an antiferromagnet in 158 of 184, missed measured ordered moments by 0.3 μB on average, and gave an order to 10 of 11 that really have none."}, "notes": ["The moments are spins alone, and a site's is that within a sphere whose radius is about 0.4 of its atom's shortest bond.", "A label such as O1 counts that element's sites, in the structure's order.", "The values with spin–orbit coupling rest on a further run, with no atom moved and the spins started along c. All the others leave it out.", "In our tests on oxides, the gap in r²SCAN with a U missed measured ones by 0.5 eV on average, and was about as often too wide as too narrow.", "With spin–orbit coupling a gap in r²SCAN+U is usually too narrow, so it needn't be nearer the real one than the gap without."], "caution": "Some of these results are doubtful; see the notes after them.", "values": {"magnetic_order": "antiferromagnetic", "kind_of_order_is_decided_in_this_method": true, "net_moment_μB_per_formula_unit": 0.0, "site_moments_μB": {"Fe": [3.95, -3.95], "Np": [0.04, -0.04], "O1": [0.1, -0.1], "O3": [0.07, -0.07]}, "with_spin_orbit": {"sizes_of_spin_moments_μB": {"Fe": 3.95}}, "without_it_on_the_same_k_points": {"sizes_of_spin_moments_μB": {"Fe": 3.95}}, "list_of_orders": [{"order": "the ground state's order (spins opposed in half of the Fe–Fe pairs at 4.77 Å and none at 6.44 Å)", "energy_meV_per_magnetic_atom": -4.2}, {"order": "spins opposed in half of the Fe–Fe pairs at 4.77 Å and all at 6.44 Å", "energy_meV_per_magnetic_atom": -0.9}, {"order": "spins opposed in all of the Fe–Fe pairs at 4.77 Å and none at 6.44 Å", "energy_meV_per_magnetic_atom": -0.8}, {"order": "parallel spins", "energy_meV_per_magnetic_atom": 0}]}, "structure": {"cell": {"a": 6.608, "b": 6.871, "c": 6.443}, "sites": [["Fe", "2a", 0, 0, 0], ["Sc", "4l", 0, 0.5, 0.2316], ["Np", "2d", 0, 0, 0.5], ["O", "4g", 0.2947, 0, 0], ["O", "4h", 0.2997, 0, 0.5], ["O", "8n", 0, 0.1889, 0.2581]], "relaxed_in": "r²SCAN+U (U = 2.5 eV on Fe and 1 eV on Np)", "starting_structure": "a calculated one from the Alexandria database"}, "ground_state": {"method": "r²SCAN+U", "program": "dft", "energy_above_hull_meV_per_atom": 110}, "notes_on_the_results": {"notes": ["By their coarse meshes of k-points, the list's energies can be several meV off.", "Spins are opposed in half of the Fe–Fe pairs at 4.77 Å and in none at 6.44 Å. The spins form alternating (110) layers, 4.8 Å apart.", "This is the lowest state found from seven collinear starts. The list's distances and energies, per Fe, are from rougher runs with fewer k-points, on the structure relaxed from parallel spins. With the full k-points, and relaxed only where that promised a gain, this state lies 4.2 meV per Fe below parallel spins. Relaxing this order promised next to no gain, so its structure is the one to which the parallel start relaxed. The list leaves out further states, from +2.5 up."]}}